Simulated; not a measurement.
{"formula": "Mg3HgSe4", "space_group": "Pmn2_1", "property": "point defect", "of": {"defect": "F on Se's site", "site": ["Se", "4b", 0.2425, 0.3378, 0.8718]}, "method": {"name": "HSE06 supercell at one k-point, with the atoms held where r²SCAN+rVV10 left them after a search in PBEsol, and corrected for its size", "program": "VASP 6.6.1, with our DFT code for the band gap and the permittivities, and pydefect 0.10.1 for the correction", "known_error": "Twenty donors' levels were 0.13 eV from measured ones on average, but the eight deeper than 0.1 eV were 0.3 off and the worst 1.2."}, "notes": ["Charges from +1 to −1 were calculated, in a supercell of 48 atoms whose images lie 10.1 Å apart. There, at one mean-value k-point, away from Γ, VASP relaxed 14 defect structures with PBEsol, and then, with r²SCAN+rVV10, the best at each charge that the defect held. A relaxation stops, often at its first step in the second functional, once it is predicted to gain under 4 meV more in the first or 8 meV in the second, and that gain is counted. One that runs out of steps may have up to 50 meV left. The size correction (after Kumagai and Oba) uses a static permittivity of 8.5 to 9.2 by axis. Of three sites it is on the one that is lowest at a charge of +1, by 0.01 and 0.02 eV in PBEsol. Its other charges were started only there, and on another site its levels may differ.", "Only the nearest neighbours are listed, so longer bonds may be left out.", "The remaining notes are on the crystal's structure and ground state.", "The gap in r²SCAN+rVV10 is typically 20 to 30% too narrow, by our tests."], "caution": "Some of these results are doubtful; see the notes after them.", "values": {"host_band_gap_eV": 2.57, "stable_charges": null, "transition_levels": [{"charges": "+1/-1", "above_valence_band_eV": null, "below_conduction_band_eV": null}]}, "structure": {"cell": {"a": 8.466, "b": 7.33, "c": 6.896}, "sites": [["Mg", "2a", 0, 0.1674, 0], ["Mg", "4b", 0.2496, 0.3337, 0.4996], ["Hg", "2a", 0, 0.833, 0.5028], ["Se", "2a", 0, 0.1767, 0.372], ["Se", "2a", 0, 0.8342, 0.8905], ["Se", "4b", 0.2425, 0.3378, 0.8718]], "relaxed_in": "r²SCAN+rVV10", "starting_structure": "a calculated one from the Alexandria database"}, "ground_state": {"method": "r²SCAN+rVV10", "program": "our DFT code", "energy_above_hull_meV_per_atom": 30, "magnetic_order": "none"}, "notes_on_the_results": {"notes": ["VASP then ran HSE06 on four of the defect's structures and on the perfect cell, with the atoms held. Those are the states that were stable in r²SCAN or might become so, and the hybrid hasn't tested any other charge. The valence-band top is the perfect cell's highest level, moved by r²SCAN's step from its k-point to the true top, and the gap of 2.6 eV is HSE06's by our DFT code. These values leave out spin–orbit coupling, which narrows the ground state's gap by 0.10 eV.", "As the Fermi level rises through the gap, the defect's charge seems to go from +1 to −1. (+1/−1) isn't settled: at a charge of 0, the study in r²SCAN, with self-interaction taken out, traps its electron, and the hybrid binds it less than that study does, and by under 0.6 eV if at all, on a structure from that study. Whatever that state's energy, the charges +1 and −1 cross 2.03 eV above the valence-band top and 0.54 eV below the conduction-band bottom, so the donor level is at least that deep. The charge of −1 may not be stable at all, since the state at a charge of 0 may lie lower.", "Counting from the valence-band top, the study from r²SCAN+rVV10's energies, in the same gap, has (+1/−1) at 1.80 eV.", "At a charge of +1, it has 2 Mg at 1.92 Å, where Se had 3 Mg at 2.56 Å and 1 Hg at 2.67 Å (of which 1 Mg is now 3.67 Å away and 1 Hg is now 3.85 Å away), and lies 0.8 Å off the site. At a charge of −1, it has 3 Mg at 2.04 to 2.14 Å, where Se had 3 Mg at 2.56 Å and 1 Hg at 2.67 Å (of which 1 Hg is now 2.98 Å away), and lies 1.2 Å off the site, and one Hg atom has moved 0.9 Å towards the defect's site.", "These further numbers aren't settled. A state at a charge of 0 isn't counted, since a carrier is bound less than in r²SCAN with its self-interaction taken out. If it is counted, then by HSE06's own states, at +1, 0 and −1, the metastable (+1/0) lies 0.24 eV below the conduction-band bottom.", "HSE06 often makes so wide a gap too narrow, by a few tenths of an eV or, in the widest, by over 2 eV, so levels may lie further from one edge or both than is given, and one just inside the true gap may be missed."]}, "run_times": {"this_property": ["Our DFT code, r²SCAN single point, 2 runs (16 atoms): 12 s (24 k-points) and 42 s (96 k-points) on 4 vCPUs (AMD EPYC).", "Our DFT code, r²SCAN single point with band energies (16 atoms, 24 k-points, bands at 54 k-points): 20 s on 16 vCPUs (AMD EPYC).", "Our DFT code, r²SCAN single point with band energies, 2 runs (16 atoms): 24 s (24 k-points, bands at 9 k-points) and 34 s (54 k-points, bands at 4 k-points) on 4 vCPUs (AMD EPYC).", "Our DFT code, HSE06 single point with band energies (16 atoms, 36 k-points, bands at 1 k-point): 3.1 min on 16 vCPUs (AMD EPYC).", "Our DFT code, r²SCAN DFPT Γ-point phonons, permittivity and Born charges with their ground state (16 atoms, 36 k-points, further k-points of its own for the field's response): 2.1 min on 16 vCPUs (AMD EPYC).", "pydefect, finite-size charge corrections, 20 runs: 2 to 4 s each on 4 vCPUs (AMD EPYC), summing to 53 s.", "Its runs, timed or not, include those on the perfect crystal, and the semilocal search for the defect's structures."]}}